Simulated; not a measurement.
{"formula": "K3Pu2O5F2", "space_group": "P-1", "property": "electric field gradients and quadrupole couplings", "method": {"name": "r²SCAN+U (U = 1 eV on Pu)", "program": "dft", "known_error": "In our tests on 74 crystals, none a known magnet or with a U, 83 quadrupole couplings lay typically 10% from the measured ones, but small ones can be far off, and in four salts with nearly degenerate d orbitals Fe's Mössbauer splittings were mostly 1.6 to 3 times too large."}, "notes": ["The gradients are for atoms at rest. Vzz is the tensor's principal value of largest size. A coupling is the size of eQVzz/h, for the isotope's tabulated quadrupole moment Q (Stone, IAEA, INDC(NDS)-0833, 2021). A site's number counts its element's sites in the structure's order.", "Spin–orbit coupling is left out, which can move the gradients at and beside Pu. In our tests it moved some heavy elements' by next to nothing, and Bi's in Bi₂Se₃ by over half.", "The remaining notes are on the crystal's structure and ground state.", "With spin–orbit coupling a gap in r²SCAN+U is usually too narrow, so it needn't be nearer the real one than the gap without.", "r²SCAN+U can choose the wrong magnetic order, or give one to a crystal that really has none.", "With a U, an order of the f orbitals can distort a crystal far more than it really does."], "caution": "Some of these results are doubtful; see the notes after them.", "values": {"sites": {"K1": {"Vzz_1e21_V_per_m2": -1.89, "asymmetry": 0.39, "isotope": "39K", "quadrupole_coupling_size_MHz": 2.75, "highest_NQR_line_MHz": 1.41}, "K2": {"Vzz_1e21_V_per_m2": -1.87, "asymmetry": 0.39, "isotope": "39K", "quadrupole_coupling_size_MHz": 2.72, "highest_NQR_line_MHz": 1.4}, "K3": {"Vzz_1e21_V_per_m2": -0.57, "asymmetry": 0.92, "isotope": "39K", "quadrupole_coupling_size_MHz": 0.835, "highest_NQR_line_MHz": 0.472}, "Pu1": {"Vzz_1e21_V_per_m2": null}, "Pu2": {"Vzz_1e21_V_per_m2": null}, "O1": {"Vzz_1e21_V_per_m2": 2.93, "asymmetry": 0.68, "isotope": "17O", "quadrupole_coupling_size_MHz": 1.81, "highest_NQR_line_MHz": 0.506}, "O2": {"Vzz_1e21_V_per_m2": 3.6, "asymmetry": 0.45, "isotope": "17O", "quadrupole_coupling_size_MHz": 2.23, "highest_NQR_line_MHz": 0.644}, "O3": {"Vzz_1e21_V_per_m2": 2.35, "asymmetry": 0.11, "isotope": "17O", "quadrupole_coupling_size_MHz": 1.46, "highest_NQR_line_MHz": 0.436}, "O4": {"Vzz_1e21_V_per_m2": 3.27, "asymmetry": 0.47, "isotope": "17O", "quadrupole_coupling_size_MHz": 2.02, "highest_NQR_line_MHz": 0.583}, "O5": {"Vzz_1e21_V_per_m2": 2.96, "asymmetry": 0.8, "isotope": "17O", "quadrupole_coupling_size_MHz": 1.83, "highest_NQR_line_MHz": 0.502}, "F1": {"Vzz_1e21_V_per_m2": 2.3, "asymmetry": 0.18}, "F2": {"Vzz_1e21_V_per_m2": 3.01, "asymmetry": 0.11}}}, "structure": {"cell": {"a": 6.046, "b": 6.085, "c": 11.612, "alpha": 75.02, "beta": 89.9, "gamma": 89.82}, "sites": [["K", "2i", 0.2421, 0.0531, 0.375], ["K", "2i", 0.245, 0.4226, 0.626], ["K", "2i", 0.2491, 0.2469, 0.9995], ["Pu", "2i", 0.2504, 0.6533, 0.1925], ["Pu", "2i", 0.2513, 0.8408, 0.8112], ["O", "2i", 0.0043, 0.4032, 0.2088], ["O", "2i", 0.0072, 0.902, 0.1832], ["O", "2i", 0.2624, 0.7141, 0.001], ["O", "2i", 0.4932, 0.8997, 0.1919], ["O", "2i", 0.4939, 0.3993, 0.2179], ["F", "2i", 0.2336, 0.9913, 0.6056], ["F", "2i", 0.2374, 0.5917, 0.3966]], "relaxed_in": "r²SCAN+U (U = 1 eV on Pu)", "starting_structure": "a calculated one from the Alexandria database"}, "ground_state": {"method": "r²SCAN+U", "program": "dft", "energy_above_hull_meV_per_atom": 87, "magnetic_order": "antiferromagnetic"}, "notes_on_the_results": {"notes": ["In 10²¹ V/m², Vzz comes out as +17.0 (asymmetry 0.22) at Pu1 and −17.3 (asymmetry 0.69) at Pu2. That isn't given as a value, since the f shell may be partly filled, and this calculation can't be relied on for which of its orbitals are filled.", "The gradients are those of the magnetic state, whose order, uneven filling of the orbitals or slight distortion can give a site a gradient or an asymmetry that the structure's symmetry forbids. Where it makes a site's atoms differ, the largest is given. Vzz runs from ±0.53 to 0.57 at K3 and from −17.3 to −16.0 at Pu2. An NQR line leaves out the hyperfine field of that order, which would split it.", "Where the asymmetry is near 1, Vzz's sign and axis say little.", "The remaining notes are on the crystal's structure and ground state.", "The crystal's relaxation began in space group I4/mmm with 12 atoms in the primitive cell, and didn't keep that symmetry.", "The ground state's moments on plutonium are the spins alone, without the orbital moments that spin–orbit coupling brings. The real moments on plutonium, and their order, may be quite different, or they may vanish.", "The electrons with a U may settle in several states, and this is the lowest that a search found in this cell."]}, "run_times": {"this_property": ["r²SCAN+U single point with electric field gradients (48 atoms, 48 k-points, spin-polarised): 11 min on 16 vCPUs (Intel Xeon)."]}}